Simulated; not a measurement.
{"film": "amorphous Ga₂O₃", "defect": "one added H", "series": "Added H atoms in amorphous Ga₂O₃, from site to site", "method": "Plane-wave PAW DFT in our DFT code, at the one k-point (¼, ¼, ¼) and at the film's own fixed lattice. r²SCAN found the structures, with the middle of a smooth cutoff at 330 eV in the searches and then at 540 eV. HSE06, DD-PBE0 and HISS are single points at those structures, at 510 eV. DD-PBE0 has 1/ε∞ = 0.307 of exact exchange, by the film's calculated ε∞, and HISS is a double range-separated hybrid. An even number of electrons was relaxed without spin, and then tested for a lower magnetic state in r²SCAN, but in the hybrids only at saddles with a narrow gap. \"HSE06, relaxed\" is no single point, but has each structure converged again in HSE06. At each charge DFT relaxed starting structures about the site, and for a full shell that stayed there a learned potential proposed more. The lowest form at the site was taken, which needn't be the lowest in the cell. Where hops were searched, it then settled, step by step, into any lower minimum that it reaches with its electrons kept, either over less than 0.2 eV or, if that minimum is no hop away, by a way no higher than its lowest hop. Values are for the settled form unless they say otherwise. H was searched throughout one sphere, of radius 3.5 Å about an O, so its forms lie at different places. At +1 it's a hydroxyl. At −1 it was searched as H⁻ on metal, and separately as a hydroxyl beside two electrons that metals trap within 4.2 Å of the H, and a level takes the lower of those in each method unless it says otherwise. That second search mostly began by drawing two metals together as the O between them made way. It had no learned potential, hops or settling, so how fast its form arises is unknown, and charge 0 wasn't started from it. A formation energy has the Fermi level at the conduction edge, counts O from ½O₂ and H from ½H₂ at rest, and has Kumagai and Oba's correction for a charge's images. A level (q/q′) is the Fermi level at which those charges tie. Levels are counted from the same method's conduction edge in the perfect cell, with its atoms at rest, so a negative one is in the gap and a positive one in the band. That edge is at Γ, from a 2×2×2 mesh. Electrons that spread over more than a quarter of the atoms are the band's, and give no value. Atoms' shares and charges, lengths and harmonic wavenumbers are r²SCAN's. A free energy adds the ideal gas and three modes for each atom that comes or goes, and no other change in the film's vibrations or edges. To see whether the glass itself had relaxed, each full shell's form was undone, with any missing O put back in the best of up to 25 holes. A form one hop away wasn't, and may include such a gain. It's the end of one of the lowest few hops, and others may end lower. In, Ga and Zn count as bonded to O within 2.65, 2.35 and 2.5 Å, and to H within 2.45, 2.2 and 2.25. A bond to O is broken or made if it passes that by 0.15 Å on both sides. Coordinates are in Å from the O, the vacant site, the H or the middle of two H.", "film's_making": "The film is modelled by 8 cubic, periodic and stoichiometric cells of 180 atoms, with no surface and no hydrogen of their own. A learned potential cooled each from a melt, at 10 K/ps from 1,900 to 700 K, at no pressure. r²SCAN relaxed the cells to zero pressure, though a cube keeps a shear stress of about 1 GPa, and aged them: it put a vacancy (neutral, and +2) or a proton at each O, or a hydride beside each metal atom, relaxed, undid that and relaxed again, and kept any form that was over 0.04 eV lower with no O–O or metal–metal bond. A wider search can still find lower ones. A sputtered or ALD film isn't made so, and its structure may differ.", "known_errors": "At 34 sites r²SCAN's search was repeated with twice the effort and another seed. Of their 60 forms, 49 kept their energy within 0.05 eV. Seven came out lower, by up to 0.4 eV (about 30% of r²SCAN's gap), and four higher, by up to 0.75. Forms in five compositions were relaxed again in cells eight times as large, in r²SCAN at the lower cutoff and with no new search. Some bare vacancies then gave their electrons to the band, and fell by 0.4 to 1.5 eV (30% of r²SCAN's gap or more), so the small cell can hold forms that a film wouldn't. They were all three neutral ones whose filled level lay within 0.3 eV of the conduction edge, three of 13 from there to 0.7, and seven of nine at +1 within 0.6, but none of 13 deeper forms. With electrons kept at the defect, 39 levels moved by 0.05 eV (root mean square; 4% of that gap), and 81 formation energies by 0.06, but 20 others, in which more than five atoms move over 0.5 Å, by 0.18 (15%). At the same structures, 16 r²SCAN levels differed in VASP by 0.04 eV, and 40 formation energies by 0.07 (root mean squares; 3 and 5% of the gap). From each method's conduction edge, 29 levels lay on average 0.57 eV higher in r²SCAN than in the RPA with G₀W₀'s edge, and 0.40 higher in HSE06 (19 and 14% of G₀W₀'s gap). DD-PBE0's and HISS's differed from the RPA's by 2 and 5% of it (root mean squares), though their gaps are 17% wider. Those tests were made before the hydroxyl was searched at −1. With about twice the starts its energy stayed within 0.05 eV at 17 of 24 sites, fell at six, by up to 0.3 eV (about 25% of r²SCAN's gap), and rose at one, by 0.4. A site then also starts from the whole cell's other minima, which lowered about one in eight, by a median of 0.3 eV and up to 1.2. Others may be missed by as much. In cells eight times as large, 20 forms with two electrons trapped beside one H were relaxed again too. Five of the nine whose filled level lay over r²SCAN's conduction edge or within 0.3 eV of it gave them to the band, but none of 11 deeper ones. With their electrons kept, their levels moved by 0.05 eV (root mean square; 3% of r²SCAN's gap). With the hydroxyl, 13 r²SCAN levels differed in VASP by 0.02 eV (2% of the gap), and 11 lay on average 0.57 eV over the RPA's, HSE06's 0.36 over, DD-PBE0's 0.04 under and HISS's 0.06 over (19, 12, 1 and 2% of G₀W₀'s gap). The correction for images puts its whole charge at the H, which by a model of two point charges lowers its level by about 0.02 eV.", "lab_check": "We found no measured thermodynamic level or formation energy of this defect in an amorphous film, so those and their trends with composition are unchecked. r²SCAN and HSE06 make H a shallow donor in crystalline ZnO, In₂O₃ and β-Ga₂O₃, as H or muonium is observed to be, while DD-PBE0 and HISS put its (+1/−1) level 0.3 eV under β-Ga₂O₃'s conduction edge. In dense amorphous InGaZnO₄ each method makes the lowest H⁺ stabler than the lowest H⁻ up to the conduction edge, in all eight cells, and in HSE06 no neutral atom was stable at any of 58 sites, as measured carriers and muons imply. A hydroxyl beside two trapped electrons, which was searched after that check, is stabler than the cell's lowest H⁺ at the edge in one of them in DD-PBE0 and HISS, and in none in r²SCAN or HSE06. With no bar set, H⁻'s filled level there (at the 50 or so sites where it stood out from the valence band) was on average 27% shallower in HSE06 than a measured state that grows with H but may be OH's, and 3 to 6% deeper in HISS and DD-PBE0. Five of hydrogen's harmonic wavenumbers in crystalline ZnO and In₂O₃ were 5.3% from measured ones in r²SCAN (root mean square, with the stretches' anharmonicity taken out), which just misses our bar of 5%. HSE06's gap of amorphous InGaZnO₄ is 21% under measured ones, and DD-PBE0's and HISS's are 8 to 9% over.", "cell": {"atoms": "Ga72 O108", "side_Å": 12.95, "film's_density_g/cm³": 5.26}, "site": "cell 1, site 107, an O that was chosen at random, apart from its cell's others", "cell's_gap_eV": {"r²SCAN": 2.5, "HSE06": 3.66, "DD-PBE0": 4.97, "HISS": 4.72, "HSE06, relaxed": 3.69}, "calculated_static_permittivity_in_the_correction": 11.1, "charges": [{"charge": "+1", "starting_structures": "59, of which 7 went to another place or bonding", "hydrogen_is": "a hydroxyl", "hydrogen": [{"nearest_O_Å": 0.985, "next_O_Å": 1.97, "between_those_O_Å": 2.93, "nearest_O's_metals": "Ga at 1.89 Å (4 O), Ga at 1.99 Å (5 O)", "Bader_charge_e": 0.63}], "from_the_chosen_site_Å": 2.07, "film's_change": {"furthest_move": "O by 0.69 Å", "move_over_0.5_Å": "1 O", "bonds_broken": "4 Ga–O", "bonds_made": "3 Ga–O"}, "atoms_within_3.5_Å_xyz": "H 0.00 0.00 0.00; O -0.02 -0.14 -0.97; O -0.14 -0.16 1.95; Ga -0.42 -2.09 -1.14; Ga -1.07 1.13 -1.90; O 0.97 -2.29 0.26; O -1.92 -1.98 -0.01; Ga 0.46 -1.89 1.99; O -0.71 2.74 -0.98; O -2.73 0.81 -1.20; O 1.96 2.37 0.54; O 2.81 -0.21 -1.44; O 2.94 -0.49 1.10; Ga 3.10 0.99 -0.08; Ga -1.13 0.97 2.92; Ga 1.67 0.29 -2.87; Ga 2.77 -1.93 -0.13", "H's_wavenumbers_cm⁻¹": [3381, 1154, 799], "formation_energy_eV": {"r²SCAN": -0.13, "HSE06": 0.15, "DD-PBE0": 0.69, "HISS": 0.55, "HSE06, relaxed": 0.17}, "of_which_the_images'_correction_in_r²SCAN_eV": 0.12, "a_lower_form_one_hop_away": {"hop": "the proton moves to another O", "barrier_in_r²SCAN_eV": 0.48, "formation_energy_eV": {"r²SCAN": -0.38, "HSE06": -0.22, "DD-PBE0": 0.28, "HISS": 0.06, "HSE06, relaxed": -0.19}}, "to_add_for_a_free_energy_eV": {"for its H, against 0.05 bar of H₂": {"100 °C": 0.45}}}, {"charge": "0", "searched_without": "any start from the hydroxyl beside trapped electrons, which with one electron may be a form too, and the lowest", "starting_structures": "2, of which 2 gave electrons to the conduction band", "no_form": "r²SCAN found none here, and the hybrids weren't tried."}, {"charge": "−1", "searched_as": "H⁻ on metal", "starting_structures": "45, of which 4 went to another place or bonding and 7 gave electrons to the conduction band", "hydrogen_is": "H on metal", "hydrogen": [{"nearest_O_Å": 2.28, "its_metals": "Ga at 1.55 Å (3 O)", "Bader_charge_e": -0.45}], "from_the_chosen_site_Å": 2.09, "film's_change": {"furthest_move": "O by 0.65 Å", "move_over_0.5_Å": "1 O", "bonds_broken": "1 Ga–O", "bonds_made": "1 Ga–O"}, "atoms_within_3.5_Å_xyz": "H 0.00 0.00 0.00; Ga 0.80 1.26 0.44; O -1.47 -1.73 0.23; Ga -0.02 -1.91 1.52; Ga -0.40 -2.25 -1.18; O -0.33 2.54 -0.55; O 2.54 0.65 -0.08; O 1.18 -2.35 -0.14; O 0.39 1.61 2.25; O 0.16 -1.18 -2.54; O 1.37 -0.96 2.29; O -2.35 0.18 -1.62; Ga 2.61 -1.17 -0.32; Ga -1.97 1.84 -1.02; Ga -2.91 -0.52 0.20; O -2.59 1.36 0.71; O -1.04 -1.08 2.85; Ga 0.33 0.17 3.46", "H's_wavenumbers_cm⁻¹": [2029, 789, 634], "highest_filled_Kohn–Sham_level_with_over_8%_on_H,_where_near_or_over_the_valence_edge_eV": {"r²SCAN": -2.1, "HSE06": -3.1, "DD-PBE0": -4.35, "HISS": -4.03}, "formation_energy_eV": {"r²SCAN": 0.66, "HSE06": 0.49, "DD-PBE0": -0.04, "HISS": 0.15}, "of_which_the_images'_correction_in_r²SCAN_eV": 0.13, "to_add_for_a_free_energy_eV": {"for its H, against 0.05 bar of H₂": {"100 °C": 0.33, "250 °C": 0.45}}}, {"charge": "−1", "searched_as": "a hydroxyl beside two trapped electrons", "starting_structures": "89, of which 7 went to another place or bonding, 5 trapped their charge elsewhere in the film and 1 gave electrons to the conduction band, but the structure given came from the searches for H⁻ and its hops", "hydrogen_is": "a hydroxyl", "hydrogen": [{"nearest_O_Å": 1.012, "next_O_Å": 2.56, "between_those_O_Å": 2.64, "nearest_O's_metals": "Ga at 1.88 Å (5 O), Ga at 1.92 Å (5 O)", "Bader_charge_e": 0.5}], "trapped_electrons": {"of_the_highest_filled_level": "Ga with 3 O has 36% (and gains 1.06 e)"}, "from_the_chosen_site_Å": 0.44, "film's_change": {"furthest_move": "O by 1.25 Å", "move_over_0.5_Å": "1 O and 1 Ga", "bonds_broken": "1 Ga–O", "bonds_made": "1 Ga–O"}, "atoms_within_3.5_Å_xyz": "H 0.00 0.00 0.00; O 0.80 -0.50 -0.37; Ga -1.57 1.03 0.63; Ga 0.66 -2.37 -0.29; Ga 2.51 -0.11 0.41; O 1.51 0.29 2.05; O -0.92 -1.55 2.41; Ga 0.86 -1.26 2.70; O 1.66 -2.39 1.33; O -1.05 -3.03 -0.03; O 1.71 2.37 -1.72; O 1.01 -2.48 -2.08; O -1.09 3.11 1.15; O 3.21 -0.47 -1.30", "H's_wavenumbers_cm⁻¹": [2732, 1010, 744], "trapped_electrons'_Kohn–Sham_level_eV": {"r²SCAN": -0.43, "HSE06": -1.0, "DD-PBE0": -2.09, "HISS": -1.54, "HSE06, relaxed": -1.09}, "formation_energy_eV": {"r²SCAN": 0.96, "HSE06": 0.73, "DD-PBE0": 0.19, "HISS": 0.38, "HSE06, relaxed": 0.7}, "of_which_the_images'_correction_in_r²SCAN_eV": 0.12, "to_add_for_a_free_energy_eV": {"for its H, against 0.05 bar of H₂": {"100 °C": 0.39}}, "relaxed_at_+1,_in_r²SCAN_at_the_lower_cutoff": {"over_the_form_given_at_+1_eV": 0.58, "film's_furthest_atom_from_its_first_place_Å": 0.24}}], "level_(+1/−1)_from_the_conduction_edge_eV": {"r²SCAN": 0.4, "HSE06": 0.17, "DD-PBE0": -0.36, "HISS": -0.2}, "that_level_with_each_form_at_−1_eV": {"searched as H⁻ on metal": {"r²SCAN": 0.4, "HSE06": 0.17, "DD-PBE0": -0.36, "HISS": -0.2}, "searched as a hydroxyl beside two trapped electrons": {"r²SCAN": 0.54, "HSE06": 0.29, "DD-PBE0": -0.25, "HISS": -0.08, "HSE06, relaxed": 0.26}}, "that_level_with_the_lower_forms_one_hop_away_eV": {"r²SCAN": 0.52, "HSE06": 0.35, "DD-PBE0": -0.16, "HISS": 0.05}, "stable_charge_at_the_conduction_edge,_before_any_hop": {"r²SCAN": "+1", "HSE06": "+1", "DD-PBE0": "−1", "HISS": "−1"}, "those_methods_agree_on_it": false, "notes": ["At charge +1, the film doesn't go back once the defect is undone, but in r²SCAN stays 0.07 eV over where it began.", "In the first form at −1, relaxing in HSE06 led to another structure, with a move of 0.7 Å, so that has no value.", "In HISS, the other charge is the stable one after that hop."], "note_on_the_runs": "A run of rough relaxations has up to four, with the time of all and the steps of the longest.", "run_times": ["rough r²SCAN relaxations of a search, in our DFT code, 32 runs (180 to 181 atoms): 52 to 709 s each on 8 vCPUs (AMD EPYC).", "relaxations with a learned potential, and not DFT, 2 runs (181 atoms): 7 to 8 s each on one shared H100.", "r²SCAN relaxation and single point, in our DFT code, 4 runs (180 to 181 atoms): 233 to 294 s each on 8 vCPUs (AMD EPYC).", "single points in HSE06, DD-PBE0, HISS, with the search for lower states, in our DFT code, 4 runs (180 to 181 atoms): 37 to 42 s each on one H200.", "HSE06 relaxation and single point, in our DFT code, 4 runs (180 to 181 atoms): 21 to 27 s each on one H200.", "r²SCAN force constants by finite differences, in our DFT code, 3 runs (181 atoms): 238 to 1,382 s each on 8 vCPUs (AMD EPYC, Intel Xeon).", "the molecule H₂ in each method, in our DFT code (2 atoms): 47 s on one H200.", "rough r²SCAN relaxations of a search, in our DFT code, 25 runs (180 to 181 atoms): 131 to 2,591 s each on 4 vCPUs (AMD EPYC, Intel Xeon).", "rough r²SCAN relaxations of a search, in our DFT code (180 atoms): 8 s on one H200.", "r²SCAN relaxation and single point, in our DFT code (180 atoms): 22 s on one H200.", "single points in r²SCAN, HSE06, DD-PBE0, HISS, with the search for lower states, in our DFT code (180 atoms): 126 s on one H200.", "single points in HSE06, with the search for lower states, in our DFT code (180 atoms): 99 s on one H200."]}